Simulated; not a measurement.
{"formula": "Gd4SiCl6", "space_group": "Pbam", "property": "Mössbauer parameters", "of": {"nucleus": "155Gd"}, "method": {"name": "r²SCAN+rVV10", "program": "dft", "known_error": "In our tests its isomer shifts missed 17 measured ones by 0.02 mm/s on average, of a range of 0.7."}, "notes": ["The parameters are for atoms at rest. Velocities are for the γ ray of 86.5 keV. The coupling is eQVzz, for the ground level's tabulated quadrupole moment Q of +1270 mb (Stone, IAEA, INDC(NDS)-0833, 2021). A site's number counts its element's sites in the structure's order.", "The isomer shift is against a source in SmPd₃, from the density at the nucleus by a straight line that is fitted to the measured shifts of 17 sites. Thirteen of those sites are in closely related silicides, and none is in an oxide. In our tests on three metals, Vzz was 0.4 to 1.6 times the measured one.", "Spin–orbit coupling is left out, which can move the gradients at and beside Gd. In our tests it moved some heavy elements' by next to nothing, and Bi's in Bi₂Se₃ by over half.", "The gradients are those of the magnetic state, whose order, uneven filling of the orbitals or slight distortion can give a site a gradient or an asymmetry that the structure's symmetry forbids.", "The remaining notes are on the crystal's structure and ground state.", "Without a U, r²SCAN+rVV10 can turn an insulating oxide or halide with moments into a metal."], "caution": "The crystal's structure or ground state is in some doubt; see the notes after the results.", "values": {"sites": {"Gd1": {"isomer_shift_mm_per_s": 0.61, "quadrupole_coupling_mm_per_s": -5.49, "Vzz_1e21_V_per_m2": -12.5, "asymmetry": 0.26, "Vzz_axis": "along its bonds to Cl and Si"}, "Gd2": {"isomer_shift_mm_per_s": 0.6, "quadrupole_coupling_mm_per_s": 5.84, "Vzz_1e21_V_per_m2": 13.3, "asymmetry": 0.33, "Vzz_axis": "towards a neighbouring Cl"}}, "mean_isomer_shift_mm_per_s": 0.6}, "structure": {"cell": {"a": 12.684, "b": 13.455, "c": 3.986}, "sites": [["Gd", "4g", 0.1158, 0.1697, 0], ["Gd", "4h", 0.1288, 0.9218, 0.5], ["Si", "2a", 0, 0, 0], ["Cl", "4g", 0.2341, 0.3467, 0], ["Cl", "4h", -0.0053, 0.2562, 0.5], ["Cl", "4h", 0.2497, 0.1016, 0.5]], "relaxed_in": "r²SCAN+rVV10", "starting_structure": "a guess, made by putting other elements into another crystal's structure, and relaxing or resizing it with learned potentials"}, "ground_state": {"method": "r²SCAN+rVV10", "program": "dft", "energy_above_hull_meV_per_atom": 12, "magnetic_order": "antiferromagnetic"}, "notes_on_the_results": {"notes": ["No hyperfine field is given, since in our tests at Eu and Gd its contact part was 3 to 8 times the whole measured field.", "The remaining notes are on the crystal's structure and ground state.", "In its magnetic order, a distortion shifts atoms by up to 0.02 Å, which is averaged out in the structure that is given.", "r²SCAN+rVV10 can choose the wrong magnetic order in a metal."]}, "run_times": {"this_property": ["r²SCAN+rVV10 single point with electric field gradients, 2 runs (44 atoms, spin-polarised): 5.3 min (54 k-points) and 13 min (84 k-points) on 16 vCPUs (Intel Xeon)."]}}